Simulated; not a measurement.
{"formula": "Ca2HfMoO6", "space_group": "P2_1/c", "property": "magnetic ordering temperature, exchange couplings and magnons", "method": {"name": "r²SCAN+U (U = 2.7 eV on Mo) fit to collinear orders' energies, with a classical Monte Carlo", "program": "The DFT code and UppASD 6.0.2", "known_error": "On oxides and fluorides with a U it was mostly too low, and came within a quarter of the measured ordering temperature for 7 of 9 in our first test but only 1 of 11 in a second, where it gave 0.1 to 2 times the measured one, and it was far too high for a ferromagnetic iodide."}, "notes": ["These values belong to the calculated collinear order, which may well not be the real one, and another order would have others.", "The couplings are from the energies of collinear orders, with the relaxed crystal held. 17 runs were made, in cells of up to 40 atoms. The k-meshes have 16 to 36 points.", "The model leaves out anisotropy, which can hold a collinear order against a small gain.", "The Curie–Weiss temperature is much rougher than an ordering temperature, and can have the wrong sign where couplings compete.", "A coupling's neighbours are the number of such pairs that an atom of its first site has, on average.", "With the same couplings, quantum spins S would have mean-field and Curie–Weiss temperatures (S + 1)/S times as large as these classical ones.", "With a U the couplings and magnons may still be too strong. Classical spins order too low, which can hide that in the temperature.", "The values leave out spin–orbit coupling.", "The remaining notes are on the crystal's structure and ground state.", "The gap in r²SCAN+U may be too narrow, but a U on Mo or W can also open a gap in a crystal that is really a metal.", "r²SCAN+U can choose the wrong magnetic order, or give one to a crystal that really has none."], "caution": "Some of these results are doubtful; see the notes after them.", "structure": {"cell": {"a": 5.532, "b": 5.695, "c": 9.623, "beta": 125.35}, "sites": [["Ca", "4e", 0.2651, 0.0512, 0.7493], ["Hf", "2a", 0, 0, 0], ["Mo", "2d", 0.5, 0, 0.5], ["O", "4e", 0.1538, 0.0337, 0.2541], ["O", "4e", 0.2551, 0.7063, 0.0563], ["O", "4e", 0.3553, 0.2087, 0.0521]], "relaxed_in": "r²SCAN+U (U = 2.7 eV on Mo)", "starting_structure": "a calculated one from the Alexandria database"}, "values": {"neel_temperature_K": null, "mean_field_temperature_K": null, "curie_weiss_temperature_K": -5.5, "model_keeps_the_order": false, "magnon_bandwidth_meV": null, "mean_spins_with_what_they_induce_μB": {"Mo": 2.0}, "chief_couplings": [{"pair": "Mo–Mo", "distance_Å": 5.53, "neighbours": 2, "spins": "parallel", "J_meV": -0.71}, {"pair": "Mo–Mo", "distance_Å": 5.57, "neighbours": 4, "spins": "half opposed", "J_meV": 0.68}, {"pair": "Mo–Mo", "distance_Å": 5.59, "neighbours": 4, "spins": "half opposed", "J_meV": 0.89}, {"pair": "Mo–Mo", "distance_Å": 5.7, "neighbours": 2, "spins": "opposed", "J_meV": -2.08}, {"pair": "Mo–Mo", "distance_Å": 7.85, "neighbours": 2, "spins": "parallel", "J_meV": -0.33}, {"pair": "Mo–Mo", "distance_Å": 7.94, "neighbours": 2, "spins": "opposed", "J_meV": -0.73}]}, "ground_state": {"method": "r²SCAN+U", "program": "dft", "energy_above_hull_meV_per_atom": 10, "magnetic_order": "antiferromagnetic"}, "notes_on_the_results": {"notes": ["They are fitted to E = −Σ J e·e over pairs of unit vectors, so a positive J favours parallel spins. There are 6 couplings, out to 7.9 Å, which take in those of longer bonds. The fit misses the energies by 0.08 meV per spin, where those energies span 9.4 meV per spin. One of the orders lies 0.65 meV per spin below the calculated order.", "All of one atom's couplings add up to: Mo +3.54 meV. In such a sum each counts as positive where it favours this order. In the model, parallel spins lie 2.5 meV per spin above this order, with the structure held.", "Cooled in UppASD, the model ends in a spiral or canted state, 0.77 meV per spin below this order. That gain is 30.3% of the cooled state's energy. In that state the Mo–Mo pairs at 5.59 Å that are opposed in this order have a mean cosine of +0.04, and the Mo–Mo pairs at 5.59 Å that are parallel in this order have a mean cosine of +0.04.", "In a classical Monte Carlo (UppASD) the cooled state orders at 7.2 K, against 19 K in mean field. Since that state isn't the collinear order that was calculated, neither of its temperatures is given as a value."]}, "run_times": {"this_property": ["r²SCAN+U single point, 16 runs (spin-polarised): from 10 s (20 atoms, 36 k-points) to 38 s (40 atoms, 16 k-points) on 16 vCPUs, summing to 7.1 min.", "r²SCAN+U single point (20 atoms, 36 k-points, spin-polarised): 29 s on 4 vCPUs (AMD EPYC).", "UppASD, classical Heisenberg Monte Carlo temperature scan with the model's ground state (4 spins and 32 couplings per cell, supercells of some thousands of spins): 1.9 min on 16 vCPUs (AMD EPYC).", "Together these used 2.4 vCPU-hours."]}}